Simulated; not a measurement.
{"step": "AlF2I* → AlFI* + F*", "face": "RhAl(110)", "about": "Part of a network of reactions for the thermal atomic layer deposition of RhAl on itself. The slab was cut from the crystal at rev-vdW-DF2's lattice (a = 2.990 Å), and is 6.4 Å thick, with its lowest 50% of atoms held and Al and Rh outermost. In rev-vdW-DF2 it had the lowest surface energy of 8 endings of 5 low-index faces that aren't polar, each in its smallest cell, at chemical potentials midway between those of the film's equilibria with its two neighbouring solids. In rev-vdW-DF2's tests of this slab with Cl, CO and an adatom, a finer k-mesh than the energies' moved an energy of adsorption by up to 0.04 eV (2.3%), a wider cell (where the site was the same) by 0.009 eV (0.5%), and more held layers by 0.06 eV (3.7%), where the percentages are of those energies' mean size.", "method": "Plane-wave PAW DFT in our DFT code. rev-vdW-DF2 made the structures and vibrations, from starts that learned potentials proposed, and r²SCAN+rVV10, optB88-vdW and RPBE are single points on those structures. optB88-vdW is close kin to rev-vdW-DF2, so their agreement shows little, and RPBE has no dispersion, so it binds large fragments too weakly. A star marks what is adsorbed. Each fragment is alone in its cell on a clean face, where a film that grows is crowded and rough. Energies are electronic, with no zero-point energy unless they say so. The slab is Al32Rh32, with its lowest 32 atoms held, in a cell of 1.01 nm² by 25 Å, with a dipole correction. Its k-mesh is 2×2 shifted for structures and 3×3 for energies, which are extrapolated from a Gaussian smearing of 0.2 eV. Each energy had a search for lower electronic states. rev-vdW-DF2's also tested for a magnet, and the other methods have spin only where it found one. Wavenumbers are with the slab held still, so by the reduced mass the stretch of a bond to one of its atoms is too low, by up to about half where that atom is much the lighter. Reactants and products are each at their lowest found, and apart, from runs that aren't among those timed here. Free molecules and solids were relaxed in rev-vdW-DF2 too, in cells and meshes of their own, and each method has one cutoff for them and the slab. Atoms count as bonded within 1.22 times the sum of their covalent radii plus 0.1 Å, and hollows of different stacking aren't told apart.", "search": "The learned potential PET-MAD began 18 scans and 40 guesses with the bonds half made, and refined the lowest, which it also tried at 24 other places. Another learned potential climbed from 32 copies of the lowest tops. DFT tried 1 of the lowest paths, and a lower one may exist. Moves between sites and conformers are taken to be faster than the step. One calculator jumped between all these structures, which is the likely cause of any warning on its trajectory's energy.", "known_errors": ["Against 15 barriers of small molecules on Ru, Rh, Ir and NiAl, derived from measurements (three are those of functionals that match molecular beams, one of them RPBE), the mean absolute error was 0.41 eV (46% of the mean size) in rev-vdW-DF2, 0.50 (55%) in r²SCAN+rVV10, 0.35 (39%) in optB88-vdW and 0.16 (18%) in RPBE. On average rev-vdW-DF2 put the 7 from the gas 0.56 eV (77%) too low, the 5 splittings on the surface 0.29 eV (31%) too low and the 3 recombinations 0.28 eV (22%) too high. In rev-vdW-DF2, 29 differences between them of over 0.2 eV (0.87 on average) were 58% off, and 86% had the right sign. So rev-vdW-DF2 missed our pass mark (0.2 eV and 25%, with differences under 50% off and 85% right in sign). RPBE met it. Trends between faces are barely tested. No measured case had a halogen, a precursor or a large ligand, or was on Mo or a silicide.", "In all 26 whole reactions that were checked against tabulated enthalpies (of metal halides, carbonyls and RuO₄), all four methods put the way from the gaseous precursor to the film too far uphill, by a mean 1.6 to 1.9 eV a molecule (47% to 57% of the mean size). Their spread doesn't show this error, and how it's shared among the steps is unknown.", "A random 162 steps were searched again on PET-MAD alone, about three times as hard and from another seed. In rev-vdW-DF2 its top was over 0.1 eV lower (about 14% of a typical barrier) in 24, and that much higher in 11. Only 10 of the lower ones were converged saddles that lead to the products, and those were at most 0.5 eV lower.", "As a test of the program alone, VASP made r²SCAN+rVV10 single points on the same structures for 1099 steps of smaller fragments without spin. Its barriers differed from our DFT code's by a mean 0.004 eV (0.6% of their mean size), and by at most 0.03."], "outcome": "The top is a saddle that was converged on DFT's forces, with a negative curvature along its mode. DFT relaxations from its two sides gave the structures before and after it. Those could stop at 0.05 eV/Å, so either may be a shelf and no true minimum.", "top_above_the_reactants_eV": {"rev-vdW-DF2": 0.6, "r²SCAN+rVV10": 0.67, "optB88-vdW": 0.61, "RPBE": 0.57, "range": "0.10 eV, 16% of their mean size (0.07 eV without RPBE)"}, "top_above_the_free_molecule_eV": {"rev-vdW-DF2": -1.44, "r²SCAN+rVV10": -1.63, "optB88-vdW": -1.52, "RPBE": -0.69, "range": "0.94 eV, 71% of their mean size (0.19 eV without RPBE)", "signs": "agree"}, "reaction_energy_eV": {"rev-vdW-DF2": 0.38, "r²SCAN+rVV10": 0.42, "optB88-vdW": 0.46, "RPBE": 0.4, "range": "0.08 eV, 19% of their mean size (0.08 eV without RPBE)", "signs": "agree"}, "rates": {"about": "By transition-state theory, at kT/h over the highest in free energy of the top and the two sides, with no tunnelling, diffusion or count of equivalent paths. Where two fragments meet, a constant is per site, and is to be multiplied by both coverages. The adsorbate's atoms vibrate harmonically on a rigid slab, with imaginary modes and those under 50 cm⁻¹ raised to that, which understates the entropy of what is loosely bound.", "°C": [200, 300, 400], "forward": {"rev-vdW-DF2_zero_point_change_to_the_top_eV": -0.02, "rev-vdW-DF2_prefactor_over_the_top_at_300_°C_per_s": "1.5e+13", "log10_rate_constant_per_s": {"rev-vdW-DF2": [7.0, 8.1, 8.9], "r²SCAN+rVV10": [6.2, 7.5, 8.3], "optB88-vdW": [6.9, 8.0, 8.8], "RPBE": [7.3, 8.4, 9.1], "range": [1.1, 0.9, 0.8], "range_without_RPBE": [0.8, 0.6, 0.6]}}, "backward": {"rev-vdW-DF2_zero_point_change_to_the_top_eV": 0.0, "rev-vdW-DF2_prefactor_over_the_top_at_300_°C_per_s": "3.5e+11", "log10_rate_constant_per_s": {"rev-vdW-DF2": [9.2, 9.6, 9.9], "r²SCAN+rVV10": [8.9, 9.3, 9.7], "optB88-vdW": [9.9, 10.2, 10.4], "RPBE": [9.7, 10.0, 10.2], "range": [1.0, 0.9, 0.7], "range_without_RPBE": [1.0, 0.9, 0.7]}}, "from_the_gas": {"about": "Of an ideal gas that is trapped at every collision, and then either leaves or takes this step, on 15 sites a nm².", "collisions_per_site_and_s_at_10_Pa": [5800.0, 5300.0, 4900.0], "log10_chance_per_collision": {"rev-vdW-DF2": [0.0, 0.0, 0.0], "r²SCAN+rVV10": [0.0, 0.0, 0.0], "optB88-vdW": [0.0, 0.0, 0.0], "RPBE": [0.0, 0.0, -0.2], "range": [0.0, 0.0, 0.2], "range_without_RPBE": [0.0, 0.0, 0.0]}}}, "in_rev-vdW-DF2": {"apart": {"AlF2I*": "Al to 2 Al and 1 Rh; F to 1 Al (×2)", "AlFI*": "Al to 1 Rh; I to 1 Rh", "F*": "F to 1 Al"}, "along_the_path": {"before": {"eV_against_the_top_on_the_structures_mesh": -0.59, "parting_Al1–F2_Å": 1.82, "bonded": "Al to 2 Al and 1 Rh; F to 1 Al (×2)"}, "top": {"eV_against_the_top_on_the_structures_mesh": 0.0, "parting_Al1–F2_Å": 2.99, "bonded": "Al to 1 Al and 2 Rh; F to 1 Al (×2)"}, "after": {"eV_against_the_top_on_the_structures_mesh": -0.09, "parting_Al1–F2_Å": 4.03, "bonded": "Al to 2 Al and 2 Rh; F to 1 Al (×2)"}}, "at_the_top": {"bonds_to_the_slab_Å": {"Al1–Rh(s)": [2.38, 3.0], "Al1–Al(s)": [2.77], "F2–Al(s)": [1.71], "F3–Al(s)": [1.95]}, "own_bonds_Å": {"Al1–F3": 1.79, "Al1–I4": 2.48}, "bader_charge_e": -0.56, "bader_charges_e": {"Al1": 1.97, "F2": -0.89, "F3": -0.95, "I4": -0.69}, "work_function_eV": {"clean": 5.05, "with_it": 5.56}, "d_band_centre_of_the_bonded_atoms_when_clean_eV": -1.61, "largest_move_of_a_slab_atom_Å": 0.33, "wavenumbers_cm-1": "83i 21 25 86 87 92 157 184 272 434 530 542", "structure_Å": "Al1 0.00 0.00 2.00; F2 2.89 0.78 2.03; F3 1.02 -1.48 2.05; I4 -0.98 0.56 4.20; Al(s) 1.22 -1.63 0.12; Rh(s) -1.42 -1.52 -0.16; Rh(s) 0.27 0.88 -0.20; Al(s) 2.84 0.90 0.32"}}, "notes": ["No barrier was sought between the gas and its adsorbed state."], "doubts": ["Some of these results are doubtful; see the notes after them."], "notes_on_the_results": {"doubts": ["AlF2I* has a pose 0.78 eV lower in rev-vdW-DF2 that counts as broken, though its Al–I distance is only 3.48 Å, so its energy depends on where a bond is taken to end.", "AlFI* has a pose 0.37 eV lower in rev-vdW-DF2 that counts as broken, though its Al–I distance is only 3.50 Å, so its energy depends on where a bond is taken to end."]}, "run_times": ["a search for a fragment's poses with the learned potential PET-MAD (68 atoms): 271 s on 16 vCPUs (Intel Xeon).", "a search for a step's saddles with the learned potential PET-MAD (68 atoms): 548 s on 16 vCPUs (AMD EPYC).", "rev-vdW-DF2 search for a saddle and its ends in our DFT code, with the learned potential PET-MAD choosing the steps, 2 runs (68 atoms): 247 to 518 s each on 16 vCPUs (AMD EPYC, Intel Xeon).", "rev-vdW-DF2 relaxation of a slab in our DFT code (64 atoms): 21 s on 16 vCPUs (AMD EPYC).", "rev-vdW-DF2 single point on a slab in our DFT code, with a search for lower electronic states, 3 runs (64 to 68 atoms): 12 to 157 s each on 16 vCPUs (AMD EPYC).", "r²SCAN+rVV10 single point on a slab in our DFT code, with a search for lower electronic states, 2 runs (64 to 68 atoms): 72 to 298 s each on 16 vCPUs (AMD EPYC, Intel Xeon).", "optB88-vdW single point on a slab in our DFT code, with a search for lower electronic states, 2 runs (64 to 68 atoms): 21 to 32 s each on 16 vCPUs (AMD EPYC).", "RPBE single point on a slab in our DFT code, with a search for lower electronic states, 2 runs (64 to 68 atoms): 18 to 22 s each on 16 vCPUs (AMD EPYC).", "searches for saddles and their ends with a learned potential, and not DFT (68 atoms): 8 s on one shared H100.", "rev-vdW-DF2 force constants of an adsorbate by finite differences in our DFT code (68 atoms): 209 s on 16 vCPUs (AMD EPYC)."]}